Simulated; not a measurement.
{"series": "A free film of monoclinic (P2₁/c) Hf0.5Zr0.5O2 with (-111) faces, at its crystal's own lattice, with 4 × (O replaced by 2 F) on each face of the cell", "what_changes": "the thickness", "about": "These values are gathered from the members' own records, and the series may have further members that aren't given here. A pair of members is compared in the methods that have both. The methods disagree on it if two put it in opposite orders, each by more than any stated margin, and it's otherwise too close to tell if one is within that margin. Signs are counted likewise. A percentage is null where the mean size is within the margin. Agreement between methods doesn't show that they're right.", "quantities": [{"quantity": "the mean surface energy of its two faces, against free HF and H2O at 0 K, in J/m²", "methods_and_checks": ["Single points, in VASP unless another code is named, on r²SCAN+rVV10 structures that the learned potential PET-MAD searched, at 0 K with static nuclei. One-shot HSE06 is HSE06's energy and levels on r²SCAN+rVV10's orbitals, without self-consistency. It hasn't been checked against measurements. A search with twice the effort, from another seed, found a lower form, by over 0.02 J/m², in 3 of 34 films with an ending or moved ions that keep their phase. The largest gain was 0.09 J/m², or 8% of their mean surface energy. The records give the forms so found, but a film with no such start may have missed as much."], "members": [{"member": "2 layers", "note": "It lies on another cut of the crystal than the one that breaks the fewest bonds, on which it ended higher or left its phase. Its cut leaves part of a rumpled layer on each face, so each of its layers here joins parts of two. Like films may lie on either cut, and a difference between them can be mainly due to that. The bare film that its change counts from lies on another cut of the crystal, so that change includes rearranging the film from one cut to the other. Its cut leaves two unlike faces.", "r²SCAN+rVV10": -1.138, "r²SCAN": -1.281, "PBEsol": -1.054, "LDA": -1.174, "one-shot HSE06": -1.117, "HSE06": -1.123}, {"member": "3 layers", "r²SCAN+rVV10": -1.148, "r²SCAN": -1.252, "PBEsol": -0.996, "LDA": -1.242, "one-shot HSE06": -1.004, "HSE06": -1.011}, {"member": "5 layers", "r²SCAN+rVV10": -1.113, "r²SCAN": -1.223, "PBEsol": -0.968, "LDA": -1.212, "one-shot HSE06": -0.977}, {"member": "8 layers", "r²SCAN+rVV10": -1.113, "r²SCAN": -1.223, "PBEsol": -0.969, "LDA": -1.217, "one-shot HSE06": -0.979}], "agreement": {"margin": 0.02, "all methods": {"on_each_member's_sign": {"agree": 4, "disagree": 0}, "on_each_pair's_order": {"agree": 2, "disagree": 3, "too_close_to_tell": 1}}, "r²SCAN against r²SCAN+rVV10": {"on_each_member's_sign": {"agree": 4, "disagree": 0}, "on_each_pair's_order": {"agree": 4, "disagree": 0, "too_close_to_tell": 2}, "mean_difference": -0.117, "mean_absolute_difference_as_percent_of_the_mean_size": 10.4, "mean_absolute_difference_in_changes_between_members_as_percent_of_their_mean_size": 90.0}, "PBEsol against r²SCAN+rVV10": {"on_each_member's_sign": {"agree": 4, "disagree": 0}, "on_each_pair's_order": {"agree": 4, "disagree": 0, "too_close_to_tell": 2}, "mean_difference": 0.131, "mean_absolute_difference_as_percent_of_the_mean_size": 11.6, "mean_absolute_difference_in_changes_between_members_as_percent_of_their_mean_size": 157.7}, "LDA against r²SCAN+rVV10": {"on_each_member's_sign": {"agree": 4, "disagree": 0}, "on_each_pair's_order": {"agree": 2, "disagree": 2, "too_close_to_tell": 2}, "mean_difference": -0.0833, "mean_absolute_difference_as_percent_of_the_mean_size": 7.4, "mean_absolute_difference_in_changes_between_members_as_percent_of_their_mean_size": 160.8}, "one-shot HSE06 against r²SCAN+rVV10": {"on_each_member's_sign": {"agree": 4, "disagree": 0}, "on_each_pair's_order": {"agree": 4, "disagree": 0, "too_close_to_tell": 2}, "mean_difference": 0.109, "mean_absolute_difference_as_percent_of_the_mean_size": 9.6, "mean_absolute_difference_in_changes_between_members_as_percent_of_their_mean_size": 285.4}, "HSE06 against r²SCAN+rVV10": {"on_each_member's_sign": {"agree": 2, "disagree": 0}, "on_each_pair's_order": {"agree": 0, "disagree": 0, "too_close_to_tell": 1}, "mean_difference": 0.076, "mean_absolute_difference_as_percent_of_the_mean_size": 6.6, "mean_absolute_difference_in_changes_between_members_as_percent_of_their_mean_size": null}}}, {"quantity": "the film's energy over the compound's usual crystal, against free HF and H2O at 0 K, in meV per cation", "methods_and_checks": ["Single points, in VASP unless another code is named, on r²SCAN+rVV10 structures that the learned potential PET-MAD searched, at 0 K with static nuclei. One-shot HSE06 is HSE06's energy and levels on r²SCAN+rVV10's orbitals, without self-consistency. It hasn't been checked against measurements. A search with twice the effort, from another seed, found a lower form, by over 0.02 J/m², in 3 of 34 films with an ending or moved ions that keep their phase. The largest gain was 0.09 J/m², or 8% of their mean surface energy. The records give the forms so found, but a film with no such start may have missed as much."], "members": [{"member": "2 layers", "note": "It lies on another cut of the crystal than the one that breaks the fewest bonds, on which it ended higher or left its phase. Its cut leaves part of a rumpled layer on each face, so each of its layers here joins parts of two. Like films may lie on either cut, and a difference between them can be mainly due to that. The bare film that its change counts from lies on another cut of the crystal, so that change includes rearranging the film from one cut to the other. Its cut leaves two unlike faces.", "r²SCAN+rVV10": -781.0, "r²SCAN": -878.7, "PBEsol": -723.0, "LDA": -805.2, "one-shot HSE06": -766.6, "HSE06": -770.6}, {"member": "3 layers", "r²SCAN+rVV10": -524.8, "r²SCAN": -572.6, "PBEsol": -455.5, "LDA": -567.9, "one-shot HSE06": -459.3, "HSE06": -462.4}, {"member": "5 layers", "r²SCAN+rVV10": -305.6, "r²SCAN": -335.7, "PBEsol": -265.6, "LDA": -332.6, "one-shot HSE06": -268.1}, {"member": "8 layers", "r²SCAN+rVV10": -190.8, "r²SCAN": -209.8, "PBEsol": -166.2, "LDA": -208.7, "one-shot HSE06": -167.9}], "agreement": {"margin": 3.0, "all methods": {"on_each_member's_sign": {"agree": 4, "disagree": 0}, "on_each_pair's_order": {"agree": 6, "disagree": 0}}, "r²SCAN against r²SCAN+rVV10": {"on_each_member's_sign": {"agree": 4, "disagree": 0}, "on_each_pair's_order": {"agree": 6, "disagree": 0}, "mean_difference": -48.7, "mean_absolute_difference_as_percent_of_the_mean_size": 10.8, "mean_absolute_difference_in_changes_between_members_as_percent_of_their_mean_size": 12.8}, "PBEsol against r²SCAN+rVV10": {"on_each_member's_sign": {"agree": 4, "disagree": 0}, "on_each_pair's_order": {"agree": 6, "disagree": 0}, "mean_difference": 48.0, "mean_absolute_difference_as_percent_of_the_mean_size": 10.6, "mean_absolute_difference_in_changes_between_members_as_percent_of_their_mean_size": 7.6}, "LDA against r²SCAN+rVV10": {"on_each_member's_sign": {"agree": 4, "disagree": 0}, "on_each_pair's_order": {"agree": 6, "disagree": 0}, "mean_difference": -28.1, "mean_absolute_difference_as_percent_of_the_mean_size": 6.2, "mean_absolute_difference_in_changes_between_members_as_percent_of_their_mean_size": 3.9}, "one-shot HSE06 against r²SCAN+rVV10": {"on_each_member's_sign": {"agree": 4, "disagree": 0}, "on_each_pair's_order": {"agree": 6, "disagree": 0}, "mean_difference": 35.1, "mean_absolute_difference_as_percent_of_the_mean_size": 7.8, "mean_absolute_difference_in_changes_between_members_as_percent_of_their_mean_size": 8.4}, "HSE06 against r²SCAN+rVV10": {"on_each_member's_sign": {"agree": 2, "disagree": 0}, "on_each_pair's_order": {"agree": 1, "disagree": 0}, "mean_difference": 36.4, "mean_absolute_difference_as_percent_of_the_mean_size": 5.6, "mean_absolute_difference_in_changes_between_members_as_percent_of_their_mean_size": 20.3}}}, {"quantity": "the film's gap, in eV", "methods_and_checks": ["Single points, in VASP unless another code is named, on r²SCAN+rVV10 structures that the learned potential PET-MAD searched, at 0 K with static nuclei. One-shot HSE06 is HSE06's energy and levels on r²SCAN+rVV10's orbitals, without self-consistency. The crystals' ionisation energies in HSE06, one-shot or self-consistent, against 9 from photoemission on oxides and GaN: 7% off on average (our mark is 10%), and 3 are too large in size; the changes between them are 71% off (mark 50%), and 24 of 27 go the right way. This missed our marks. A search with twice the effort, from another seed, found a lower form, by over 0.02 J/m², in 3 of 34 films with an ending or moved ions that keep their phase. The largest gain was 0.09 J/m², or 8% of their mean surface energy. The records give the forms so found, but a film with no such start may have missed as much. One-shot gaps are wider than self-consistent ones by 10% in TiO2, 32% in CeO2, and within 5% of them in our other compounds that had both."], "members": [{"member": "2 layers", "note": "It lies on another cut of the crystal than the one that breaks the fewest bonds, on which it ended higher or left its phase. Its cut leaves part of a rumpled layer on each face, so each of its layers here joins parts of two. Like films may lie on either cut, and a difference between them can be mainly due to that. The bare film that its change counts from lies on another cut of the crystal, so that change includes rearranging the film from one cut to the other. Its cut leaves two unlike faces.", "r²SCAN+rVV10": 5.12, "one-shot HSE06": 6.4, "HSE06": 6.3}, {"member": "3 layers", "r²SCAN+rVV10": 4.98, "one-shot HSE06": 6.23, "HSE06": 6.14}, {"member": "5 layers", "r²SCAN+rVV10": 4.41, "one-shot HSE06": 5.61}, {"member": "8 layers", "r²SCAN+rVV10": 4.31, "one-shot HSE06": 5.49}], "agreement": {"margin": 0.05, "all methods": {"on_each_member's_sign": {"agree": 4, "disagree": 0}, "on_each_pair's_order": {"agree": 6, "disagree": 0}}, "one-shot HSE06 against r²SCAN+rVV10": {"on_each_member's_sign": {"agree": 4, "disagree": 0}, "on_each_pair's_order": {"agree": 6, "disagree": 0}, "mean_difference": 1.23, "mean_absolute_difference_as_percent_of_the_mean_size": 26.1, "mean_absolute_difference_in_changes_between_members_as_percent_of_their_mean_size": 11.7}, "HSE06 against r²SCAN+rVV10": {"on_each_member's_sign": {"agree": 2, "disagree": 0}, "on_each_pair's_order": {"agree": 1, "disagree": 0}, "mean_difference": 1.17, "mean_absolute_difference_as_percent_of_the_mean_size": 23.2, "mean_absolute_difference_in_changes_between_members_as_percent_of_their_mean_size": 14.3}}}, {"quantity": "the crystal's ionisation energy through the film's faces, as their mean, in eV", "methods_and_checks": ["Single points, in VASP unless another code is named, on r²SCAN+rVV10 structures that the learned potential PET-MAD searched, at 0 K with static nuclei. One-shot HSE06 is HSE06's energy and levels on r²SCAN+rVV10's orbitals, without self-consistency. The crystals' ionisation energies in HSE06, one-shot or self-consistent, against 9 from photoemission on oxides and GaN: 7% off on average (our mark is 10%), and 3 are too large in size; the changes between them are 71% off (mark 50%), and 24 of 27 go the right way. This missed our marks. A search with twice the effort, from another seed, found a lower form, by over 0.02 J/m², in 3 of 34 films with an ending or moved ions that keep their phase. The largest gain was 0.09 J/m², or 8% of their mean surface energy. The records give the forms so found, but a film with no such start may have missed as much. One-shot gaps are wider than self-consistent ones by 10% in TiO2, 32% in CeO2, and within 5% of them in our other compounds that had both."], "members": [{"member": "2 layers", "note": "It lies on another cut of the crystal than the one that breaks the fewest bonds, on which it ended higher or left its phase. Its cut leaves part of a rumpled layer on each face, so each of its layers here joins parts of two. Like films may lie on either cut, and a difference between them can be mainly due to that. The bare film that its change counts from lies on another cut of the crystal, so that change includes rearranging the film from one cut to the other. Its cut leaves two unlike faces.", "r²SCAN+rVV10": 9.94, "one-shot HSE06": 10.67, "HSE06": 10.84}, {"member": "3 layers", "r²SCAN+rVV10": 9.57, "one-shot HSE06": 10.3, "HSE06": 10.43}, {"member": "5 layers", "r²SCAN+rVV10": 9.59, "one-shot HSE06": 10.32}, {"member": "8 layers", "r²SCAN+rVV10": 9.59, "one-shot HSE06": 10.32}], "agreement": {"margin": 0.05, "all methods": {"on_each_member's_sign": {"agree": 4, "disagree": 0}, "on_each_pair's_order": {"agree": 3, "disagree": 0, "too_close_to_tell": 3}}, "one-shot HSE06 against r²SCAN+rVV10": {"on_each_member's_sign": {"agree": 4, "disagree": 0}, "on_each_pair's_order": {"agree": 3, "disagree": 0, "too_close_to_tell": 3}, "mean_difference": 0.73, "mean_absolute_difference_as_percent_of_the_mean_size": 7.5, "mean_absolute_difference_in_changes_between_members_as_percent_of_their_mean_size": 0.0}, "HSE06 against r²SCAN+rVV10": {"on_each_member's_sign": {"agree": 2, "disagree": 0}, "on_each_pair's_order": {"agree": 1, "disagree": 0}, "mean_difference": 0.88, "mean_absolute_difference_as_percent_of_the_mean_size": 9.0, "mean_absolute_difference_in_changes_between_members_as_percent_of_their_mean_size": 10.8}}}, {"quantity": "the energy of the change from the bare film, against free HF and H2O at 0 K, in eV for each (O replaced by 2 F)", "methods_and_checks": ["Single points, in VASP unless another code is named, on r²SCAN+rVV10 structures that the learned potential PET-MAD searched, at 0 K with static nuclei. One-shot HSE06 is HSE06's energy and levels on r²SCAN+rVV10's orbitals, without self-consistency. It hasn't been checked against measurements. A search with twice the effort, from another seed, found a lower form, by over 0.02 J/m², in 3 of 34 films with an ending or moved ions that keep their phase. The largest gain was 0.09 J/m², or 8% of their mean surface energy. The records give the forms so found, but a film with no such start may have missed as much."], "members": [{"member": "2 layers", "note": "It lies on another cut of the crystal than the one that breaks the fewest bonds, on which it ended higher or left its phase. Its cut leaves part of a rumpled layer on each face, so each of its layers here joins parts of two. Like films may lie on either cut, and a difference between them can be mainly due to that. The bare film that its change counts from lies on another cut of the crystal, so that change includes rearranging the film from one cut to the other. Its cut leaves two unlike faces.", "r²SCAN+rVV10": -1.731, "r²SCAN": -1.679, "PBEsol": -1.477, "LDA": -1.706, "one-shot HSE06": -1.49, "HSE06": -1.492}, {"member": "3 layers", "r²SCAN+rVV10": -1.766, "r²SCAN": -1.681, "PBEsol": -1.458, "LDA": -1.774, "one-shot HSE06": -1.434, "HSE06": -1.437}, {"member": "5 layers", "r²SCAN+rVV10": -1.744, "r²SCAN": -1.66, "PBEsol": -1.437, "LDA": -1.752, "one-shot HSE06": -1.413}, {"member": "8 layers", "r²SCAN+rVV10": -1.743, "r²SCAN": -1.659, "PBEsol": -1.437, "LDA": -1.754, "one-shot HSE06": -1.413}], "agreement": {"margin": 0.03, "all methods": {"on_each_member's_sign": {"agree": 4, "disagree": 0}, "on_each_pair's_order": {"agree": 0, "disagree": 3, "too_close_to_tell": 3}}, "r²SCAN against r²SCAN+rVV10": {"on_each_member's_sign": {"agree": 4, "disagree": 0}, "on_each_pair's_order": {"agree": 0, "disagree": 0, "too_close_to_tell": 6}, "mean_difference": 0.0763, "mean_absolute_difference_as_percent_of_the_mean_size": 4.4, "mean_absolute_difference_in_changes_between_members_as_percent_of_their_mean_size": null}, "PBEsol against r²SCAN+rVV10": {"on_each_member's_sign": {"agree": 4, "disagree": 0}, "on_each_pair's_order": {"agree": 0, "disagree": 0, "too_close_to_tell": 6}, "mean_difference": 0.294, "mean_absolute_difference_as_percent_of_the_mean_size": 16.8, "mean_absolute_difference_in_changes_between_members_as_percent_of_their_mean_size": null}, "LDA against r²SCAN+rVV10": {"on_each_member's_sign": {"agree": 4, "disagree": 0}, "on_each_pair's_order": {"agree": 1, "disagree": 0, "too_close_to_tell": 5}, "mean_difference": -0.0005, "mean_absolute_difference_as_percent_of_the_mean_size": 0.7, "mean_absolute_difference_in_changes_between_members_as_percent_of_their_mean_size": null}, "one-shot HSE06 against r²SCAN+rVV10": {"on_each_member's_sign": {"agree": 4, "disagree": 0}, "on_each_pair's_order": {"agree": 0, "disagree": 1, "too_close_to_tell": 5}, "mean_difference": 0.309, "mean_absolute_difference_as_percent_of_the_mean_size": 17.7, "mean_absolute_difference_in_changes_between_members_as_percent_of_their_mean_size": null}, "HSE06 against r²SCAN+rVV10": {"on_each_member's_sign": {"agree": 2, "disagree": 0}, "on_each_pair's_order": {"agree": 0, "disagree": 1}, "mean_difference": 0.284, "mean_absolute_difference_as_percent_of_the_mean_size": 16.2, "mean_absolute_difference_in_changes_between_members_as_percent_of_their_mean_size": 257.1}}}, {"quantity": "the mean surface stress, in N/m", "methods_and_checks": ["Single points, in VASP unless another code is named, on r²SCAN+rVV10 structures that the learned potential PET-MAD searched, at 0 K with static nuclei. One-shot HSE06 is HSE06's energy and levels on r²SCAN+rVV10's orbitals, without self-consistency. It hasn't been checked against measurements. A search with twice the effort, from another seed, found a lower form, by over 0.02 J/m², in 3 of 34 films with an ending or moved ions that keep their phase. The largest gain was 0.09 J/m², or 8% of their mean surface energy. The records give the forms so found, but a film with no such start may have missed as much."], "members": [{"member": "2 layers", "note": "It lies on another cut of the crystal than the one that breaks the fewest bonds, on which it ended higher or left its phase. Its cut leaves part of a rumpled layer on each face, so each of its layers here joins parts of two. Like films may lie on either cut, and a difference between them can be mainly due to that. The bare film that its change counts from lies on another cut of the crystal, so that change includes rearranging the film from one cut to the other. Its cut leaves two unlike faces.", "r²SCAN+rVV10": 0.21}, {"member": "3 layers", "r²SCAN+rVV10": -0.78}, {"member": "5 layers", "r²SCAN+rVV10": -0.86}, {"member": "8 layers", "r²SCAN+rVV10": -1.0}]}]}